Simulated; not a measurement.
{"formula": "Sb3PoO9", "space_group": "Cmcm", "property": "relaxed structure and formation energy", "method": {"name": "r²SCAN", "program": "our DFT code", "known_error": "On oxides and halides in our tests, it missed measured formation enthalpies by 0.07 eV per atom and volumes by 1% on average."}, "notes": ["A learned potential took the relaxation's first steps, and DFT finished it. No distortion of lower symmetry was looked for, except any that an order of spins or orbitals brings, so the crystal may be unstable against one.", "The values with spin–orbit coupling rest on a further run, with no atom moved and the spins started along c. All the others leave it out. In our tests on six compounds, our DFT code and VASP differed by 0.01 eV per atom on average in the coupling's effect on the formation energy.", "The hull is built from a list of measured and predicted phases of these elements, in the same method. Most of those were relaxed by a learned potential and then loosely by DFT, which in a few left the potential's cell as it was.", "Without spin–orbit coupling, which lowers free atoms of Tl, Pb, Bi and Po, the cohesive energy is too high.", "The density takes Po's mass number as 209.", "A label such as Sb1 counts that element's sites, in the structure's order.", "Our list of phases has no other structure of this formula, so none was compared.", "Nearly all the compounds of Po from which the hull is built are copies of like elements' compounds, so a missing competing phase is likelier than usual.", "Polonium has no stable isotope, so this crystal is radioactive.", "Its gap is called direct or indirect in the zone of the magnetic cell, which is twice as large as the crystal's primitive cell and folds its bands.", "Its band edges weren't searched for again with spin–orbit coupling, so its gap with that may be too wide. Its two gaps alone don't show whether spin–orbit coupling has inverted the bands.", "Without spin–orbit coupling, the gap in r²SCAN of a compound of Pb, Bi or Po can be far wider than the real one, as it is in PbTe and Bi₂Te₃.", "With spin–orbit coupling a gap in r²SCAN is usually too narrow, unless the bands are inverted, so it needn't be nearer the real one than the gap without.", "r²SCAN can choose the wrong magnetic order, or give one to a crystal that really has none."], "caution": "Some of these results are doubtful; see the notes after them.", "values": {"formation_energy_eV_per_atom": -1.319, "energy_above_hull_meV_per_atom": 49, "cohesive_energy_eV_per_atom": 4.04, "band_gap_eV": 1.06, "gap_is_direct": false, "least_direct_gap_eV": 1.25, "density_g_per_cm3": 7.02, "volume_Å3_per_atom": 13.06, "magnetic_order": "antiferromagnetic", "kind_of_order_is_decided_in_this_method": true, "net_moment_μB_per_formula_unit": 0.0, "formation_energy_with_spin_orbit_eV_per_atom": -1.292, "band_gap_with_spin_orbit_eV": 0.59, "dimensions_of_bonding": 3, "is_polar": false, "nearest_neighbours_Å": {"Sb–O": 1.91, "Po–O": 2.25}, "neighbours": {"Sb1 and Sb2": "6 O at 1.91 to 2.04 Å [SbO₆ octahedron, angles 75 to 107°]", "Po": "7 O (2 at 2.25, 1 at 2.32 and 4 at 2.72 Å)", "O1": "2 Sb at 1.99 Å (141° apart) and 1 Po at 2.32 Å", "O2": "2 Sb at 1.91 and 1.99 Å (126° apart)", "O3": "2 Sb at 1.99 and 2.04 Å (102° apart) and 1 Po at 2.25 Å", "O4": "2 Sb at 1.97 and 1.99 Å (131° apart) and 1 Po at 2.72 Å"}, "shortest_distances_of_other_pairs_Å": {"Sb–Sb": 3.14, "Sb–Po": 3.52}, "lowest_mixture_of_other_formulas": [{"formula": "Sb2Po2O9", "space_group": "P2_1/c", "share_of_atoms": 0.5, "formation_energy_eV_per_atom": -1.283, "structure_is_by_analogy": true}, {"formula": "Sb2O5", "space_group": "C2/c", "share_of_atoms": 0.269, "formation_energy_eV_per_atom": -1.415}, {"formula": "SbO2", "space_group": "C2/c", "share_of_atoms": 0.231, "formation_energy_eV_per_atom": -1.499, "structure_is_from": "the Materials Project"}], "energy_above_that_mixture_meV_per_atom": 49}, "structure": {"cell": {"a": 6.497, "b": 8.89, "c": 11.759}, "sites": [["Sb", "4a", 0, 0, 0], ["Sb", "8f", 0, 0.3709, 0.0909], ["Po", "4c", 0, 0.7068, 0.25], ["O", "4c", 0, 0.4462, 0.25], ["O", "8f", 0, 0.1593, 0.1183], ["O", "8f", 0, 0.4, 0.5766], ["O", "16h", 0.1969, 0.1177, 0.595]], "relaxed_in": "r²SCAN", "before_relaxation": {"source": "a guess, made by putting other elements into another crystal's structure, with its cell estimated from like compounds, by learned potentials and a fit to DFT's volumes", "space_group": "Cmcm", "cell": {"a": 6.584, "b": 8.839, "c": 11.538}, "sites": [["Sb", "4a", 0, 0, 0], ["Sb", "8f", 0, 0.3732, 0.0933], ["Po", "4c", 0, 0.7538, 0.25], ["O", "4c", 0, 0.4421, 0.25], ["O", "8f", 0, 0.1585, 0.12], ["O", "8f", 0, 0.3961, 0.5763], ["O", "16h", 0.1924, 0.1188, 0.6018]]}}, "notes_on_the_results": {"notes": ["The crystal's relaxation moved far from the starting structure.", "Through its 6 O, Sb1 shares edges with 2 Po, and corners with 6 Sb (Sb–O–Sb 126 to 131°). Through its 6 O, Sb2 shares edges with 1 Sb and 1 Po, and corners with 4 Sb (Sb–O–Sb 126 to 141°) and 3 Po. Through its 7 O, Po shares edges with 4 Sb, and corners with 6 Sb.", "The formation energy is relative to rhombohedral Sb, simple cubic Po and O₂ molecules."]}, "run_times": {"relaxation_and_ground_state": ["The learned potential PET-MAD, first guess at the structure, which DFT may not use (26 atoms): 18 s on 4 vCPUs (AMD EPYC).", "Our DFT code, r²SCAN single point, 4 runs (26 atoms): from 26 s (48 k-points, light settings) to 2.0 min (48 k-points, spin-polarised, light settings) on 4 vCPUs (Intel Xeon), summing to 5.2 min.", "Our DFT code, r²SCAN single point, 11 runs (spin-polarised): from 19 s (52 atoms, 32 k-points, light settings) to 3.7 min (52 atoms, 72 k-points) on 16 vCPUs, summing to 11 min.", "Our DFT code, r²SCAN relaxation (26 atoms, 144 k-points, spin-polarised, 13 steps): 10 min on 16 vCPUs (Intel Xeon).", "Our DFT code, r²SCAN single point with band energies, 4 runs (52 atoms, spin-polarised): from 52 s (12 k-points, bands at 15 k-points) to 6.0 min (72 k-points, bands at 30 k-points) on 16 vCPUs, summing to 18 min.", "Our DFT code, r²SCAN+SOC single point with band energies (52 atoms, 12 k-points, bands at 15 k-points): 16 min on 16 vCPUs (Intel Xeon).", "Together these used 15 vCPU-hours."]}}